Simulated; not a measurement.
{"formula": "TaNbW2B4", "space_group": "Pmm2", "property": "electric field gradients and quadrupole couplings", "method": {"name": "r²SCAN", "program": "dft", "known_error": "In our tests on 74 crystals, 83 quadrupole couplings of various elements lay typically 10% from the measured ones, and within 25% four times in five, though small ones can be far off."}, "notes": ["The gradients are for atoms at rest. Vzz is the tensor's principal value of largest size. A coupling is the size of eQVzz/h, for the isotope's tabulated quadrupole moment Q (Stone, IAEA, INDC(NDS)-0833, 2021). A site's number counts its element's sites in the structure's order.", "Spin–orbit coupling is left out, which can move the gradients at and beside Ta and W. In our tests it moved some heavy elements' by next to nothing, and Bi's in Bi₂Se₃ by over half.", "We haven't compared a gradient at W1 and W2 with measurement, so the known error doesn't cover it."], "caution": "Some of these results are doubtful; see the notes after them.", "structure": {"cell": {"a": 3.123, "b": 3.227, "c": 8.564}, "sites": [["Ta", "1a", 0, 0, 0], ["Nb", "1b", 0, 0.5, 0.5002], ["W", "1c", 0.5, 0, 0.2896], ["W", "1d", 0.5, 0.5, 0.7913], ["B", "1a", 0, 0, 0.7083], ["B", "1b", 0, 0.5, 0.2072], ["B", "1c", 0.5, 0, 0.5885], ["B", "1d", 0.5, 0.5, 0.0865]], "relaxed_in": "r²SCAN", "starting_structure": "a calculated one, made by putting other elements into a structure from the Materials Project or the Crystallography Open Database and relaxing it with the learned potential PET-OMat"}, "values": {"sites": {"Ta": {"Vzz_1e21_V_per_m2": 3.03, "asymmetry": 0.49, "isotope": "181Ta", "quadrupole_coupling_size_MHz": 233, "highest_NQR_line_MHz": 48.6}, "Nb": {"Vzz_1e21_V_per_m2": 1.0, "asymmetry": 0.97, "isotope": "93Nb", "quadrupole_coupling_size_MHz": 7.75, "highest_NQR_line_MHz": 1.19}, "W1": {"Vzz_1e21_V_per_m2": -7.03, "asymmetry": 0.83}, "W2": {"Vzz_1e21_V_per_m2": -8.4, "asymmetry": 0.66}, "B1": {"Vzz_1e21_V_per_m2": 0.26, "asymmetry": 0.49, "Vzz_axis": "along a", "isotope": "11B", "quadrupole_coupling_size_MHz": 0.259, "highest_NQR_line_MHz": 0.135}, "B2": {"Vzz_1e21_V_per_m2": 0.31, "asymmetry": 0.29, "Vzz_axis": "along a", "isotope": "11B", "quadrupole_coupling_size_MHz": 0.303, "highest_NQR_line_MHz": 0.154}, "B3": {"Vzz_1e21_V_per_m2": -0.33, "asymmetry": 0.64, "Vzz_axis": "along b", "isotope": "11B", "quadrupole_coupling_size_MHz": 0.326, "highest_NQR_line_MHz": 0.174}, "B4": {"Vzz_1e21_V_per_m2": -0.34, "asymmetry": 0.57, "Vzz_axis": "along b", "isotope": "11B", "quadrupole_coupling_size_MHz": 0.333, "highest_NQR_line_MHz": 0.176}}}, "ground_state": {"method": "r²SCAN", "program": "dft", "energy_above_hull_meV_per_atom": 0, "magnetic_order": "none"}, "notes_on_the_results": {"notes": ["By Löwdin's projections, B2's p orbital along the axis of Vzz holds 0.82 electrons, and the two across it 0.92 each on average; B3's p orbital along the axis of Vzz holds 0.92 electrons, and the two across it 0.85 each on average; B4's p orbital along the axis of Vzz holds 0.94 electrons, and the two across it 0.87 each on average. These counts move charge from anions to cations, so they compare only between sites with like neighbours, and to about 0.03 electron. In our tests an imbalance of under 0.2 electron followed the gradient poorly.", "At Ta, Nb, W1 and W2, a coarser mesh of k-points may change the gradient by up to a quarter, or by 0.04 × 10²¹ V/m² where it is small.", "Where the asymmetry is near 1, Vzz's sign and axis say little."]}, "run_times": {"this_property": ["r²SCAN single point with electric field gradients, 2 runs (8 atoms): 11 s (2,100 k-points) and 18 s (4,522 k-points) on 16 vCPUs (AMD EPYC).", "r²SCAN single point (8 atoms, 968 k-points): 26 s on 4 vCPUs (AMD EPYC).", "Together these used 9.5 vCPU-minutes."]}}